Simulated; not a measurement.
{"formula": "CoSiF6", "space_group": "R-3", "property": "lattice thermal conductivity", "of": {"temperature_K": 300}, "method": {"name": "the phonons' Boltzmann equation with three-phonon, four-phonon and isotope scattering but none by spins, and wave-like tunnelling between branches, on forces from r²SCAN+U", "program": "The DFT code, phono3py 4.13 and FourPhonon 1.3, with our own scripts for the force constants", "known_error": "In our test of r²SCAN near 300 K on 44 crystals that are bonded in three dimensions, it lay typically 13% above single crystals' measured values and 50% above polycrystals', and one in ten was off by a factor of 2. None of those was a metal or a magnet, or held hydrogen."}, "notes": ["The crystal is taken as perfectly ordered, and any mixing of its elements on one kind of site, as in a solid solution, would usually lower the conductivity, and greatly if their masses differ widely.", "The conductivity is a mean over directions, for the perfect lattice as it is at 0 K, whether or not that survives to this temperature.", "The force constants were fitted to the forces in 84 randomly displaced supercells, with Born charges found by perturbation theory with PBEsol+U, on the crystal as relaxed in that, with a U of 3.32 eV on Co.", "The forces are those of the antiferromagnetic state that was calculated, at 0 K. Heat that the spins carry is left out, and so is their scattering of phonons. That scattering would lower the lattice's part, above all where the spins are disordered. In our test at 300 K, MnF₂, MnO and MnTe, and NiO and Fe₂O₃ with a U, came out at 0.7 to 1.4 times their measured conductivities, but Cr₂O₃ at 3.4 times.", "The strongest bonds set the cubic forces' share, which says little of a loosely held atom.", "The carriers' medians are weighted by the heat that each mode carries, and that of the free path needn't be the product of the other two. These medians follow whichever modes still carry the heat, so more scattering can raise them.", "Branches are counted from the lowest at each wavevector.", "The phonons' mesh has 1,089 wavevectors, and a listed mode's share of the heat is that of all its equivalent wavevectors together. The modes nearest Γ also stand for the longer waves that the mesh misses, so their shares, and those of the lowest frequencies, depend on the mesh. The four-phonon rates are sampled at random, so the lifetime and share of a mode that is scattered mostly that way can be far off.", "Tunnelling between branches is in the conductivity, and is left out of the shares of the heat and of the medians.", "The heat capacity and the diffusivity too are the vibrations' alone.", "Wavevectors q are in the reciprocal axes of the conventional cell.", "The remaining notes are on the crystal's structure and ground state.", "In our tests on five chlorides and bromides, the gap in r²SCAN with a U was up to 1.5 eV too narrow. We have tested no fluoride, whose gap may be several eV too narrow.", "r²SCAN+U can choose the wrong magnetic order, or give one to a crystal that really has none."], "caution": "The crystal's structure or ground state is in some doubt; see the notes after the results.", "structure": {"cell": {"a": 4.904, "c": 12.834}, "sites": [["Co", "3a", 0, 0, 0], ["Si", "3b", 0, 0, 0.5], ["F", "18f", 0.0376, 0.4009, 0.2427]], "relaxed_in": "r²SCAN+U (U = 2.3 eV on Co)", "starting_structure": "a calculated one from the Alexandria database"}, "values": {"conductivity_W_per_m_K": 6.0, "conductivity_by_axis_W_per_m_K": {"a": 5.3, "b": 5.3, "c": 7.2}, "isotopically_pure_conductivity_W_per_m_K": 6.0, "conductivity_in_100_nm_grains_W_per_m_K": 4.5, "conductivity_by_axis_within_one_100_nm_grain_W_per_m_K": {"a": 4.1, "b": 4.1, "c": 5.3}, "frequency_below_which_heat_is_carried_in_100_nm_grains_cm-1": {"50%": 77, "90%": 224}, "percent_of_heat_by_the_lowest_three_branches_in_100_nm_grains": 81, "lattice_thermal_diffusivity_mm2_per_s": 2.1, "isochoric_heat_capacity_MJ_per_m3_K": 2.8, "heat_carriers": {"median_free_path_nm": 25, "median_speed_km_per_s": 3.5, "median_lifetime_ps": 6.8, "percent_of_heat_capacity_that_carries_half_the_heat": 1.4}, "frequency_below_which_heat_is_carried_cm-1": {"50%": 65, "90%": 165}, "percent_of_heat_by_frequency_cm-1": {"0 to 50": 32, "50 to 100": 48, "100 to 150": 8, "150 to 200": 3, "200 to 250": 2, "250 to 300": 1, "300 to 350": 0, "350 to 400": 0, "over 400": 5}, "percent_of_heat_by_branch": {"1": 38, "2": 33, "3": 15, "4": 1, "5": 3, "6": 2, "7 to 24": 8}, "modes_that_carry_the_most_heat": [{"branch": 1, "at": "q = (1/11, 0, 0)", "equivalent_wavevectors": 6, "frequency_cm-1": 20, "speed_km_per_s": 4.3, "lifetime_ps": 48, "percent_of_heat": 6.3}, {"branch": 2, "at": "q = (1/11, 0, 0)", "equivalent_wavevectors": 6, "frequency_cm-1": 26, "speed_km_per_s": 5.4, "lifetime_ps": 20, "percent_of_heat": 4.1}, {"branch": 3, "at": "q = (1/11, 0, 0)", "equivalent_wavevectors": 6, "frequency_cm-1": 36, "speed_km_per_s": 5.9, "lifetime_ps": 11, "percent_of_heat": 2.7}, {"branch": 2, "at": "q = (0, 1/11, 1/3)", "equivalent_wavevectors": 6, "frequency_cm-1": 35, "speed_km_per_s": 4.4, "lifetime_ps": 17, "percent_of_heat": 2.5}, {"branch": 3, "at": "q = (0, 0, 1/3)", "equivalent_wavevectors": 2, "frequency_cm-1": 47, "speed_km_per_s": 5.2, "lifetime_ps": 22, "percent_of_heat": 2.0}, {"branch": 1, "at": "q = (0, 1/11, 1/3)", "equivalent_wavevectors": 6, "frequency_cm-1": 29, "speed_km_per_s": 3.0, "lifetime_ps": 28, "percent_of_heat": 1.9}, {"branch": 1, "at": "q = (1/11, 1/11, 0)", "equivalent_wavevectors": 6, "frequency_cm-1": 30, "speed_km_per_s": 3.0, "lifetime_ps": 28, "percent_of_heat": 1.5}, {"branch": 2, "at": "q = (1/11, 1/11, 1/3)", "equivalent_wavevectors": 6, "frequency_cm-1": 42, "speed_km_per_s": 4.0, "lifetime_ps": 16, "percent_of_heat": 1.4}], "heat_capacity_weighted_anharmonic_linewidth_percent_of_frequency": 2.1, "cubic_forces_at_classical_thermal_displacements_percent_of_harmonic": 15, "four_phonon_percent_of_heat_carrying_phonons_scattering": 15, "tunnelling_percent_of_conductivity": 4}, "ground_state": {"method": "r²SCAN+U", "program": "dft", "energy_above_hull_meV_per_atom": 0, "magnetic_order": "antiferromagnetic", "kind_of_order_is_decided_in_this_method": false}, "notes_on_the_results": {"notes": ["The conductivity would be 19% higher without four-phonon scattering, and unchanged in the relaxation-time approximation.", "Our own correction for the longest sound waves, which phono3py's mesh samples poorly, gives 11% of the conductivity.", "The grains' walls are taken to scatter every phonon. The conductivity in grains includes 0.25 W/(m K) of tunnelling, which was calculated again with the walls' scattering added to the modes' widths. The values by axis within one grain include tunnelling.", "Tunnelling isn't calculated again for the mean values without four-phonon scattering and with one isotope of each element, but is held at 0.25 W/(m K).", "By the fitted force constants, the lowest optical mode at Γ is 132 cm⁻¹, with 100% of its kinetic energy on F; and the lowest mode of the waves that double the cell, at q = (0, 1/2, 1), is 80 cm⁻¹, with 47% of its kinetic energy on F, 39% on Co and 14% on Si. A mode can be low because its atoms are heavy, so these shares needn't show which atom is held most loosely.", "A separate calculation of its harmonic spectrum, by frozen waves, found no imaginary mode at its own wavevectors.", "The remaining notes are on the crystal's structure and ground state.", "The magnetic order is undecided, since the lowest states are too close to rank with confidence."]}, "run_times": {"this_property": ["Drawing of randomly displaced supercells: 2 s on 4 vCPUs (Intel Xeon).", "r²SCAN+U single point, 88 runs (spin-polarised): from 17 s (48 atoms, 6 k-points) to 3.8 min (64 atoms, 2×2×2 k-mesh) on 16 vCPUs (AMD EPYC), summing to 66 min.", "PBEsol+U single point, 4 runs (16 atoms, spin-polarised): from 6 s to 8 s (both of those: 32 k-points, light settings) on 4 vCPUs (AMD EPYC), summing to 28 s.", "PBEsol+U single point (16 atoms, 256 k-points, spin-polarised): 7 s on 16 vCPUs (AMD EPYC).", "PBEsol+U search for the lowest filling of the orbitals, 2 runs (16 atoms, 16 k-points, spin-polarised, light settings): 4 to 12 s each on 4 vCPUs (AMD EPYC).", "PBEsol+U relaxation (16 atoms, 50 k-points, spin-polarised, 7 steps): 14 s on 4 vCPUs (AMD EPYC).", "PBEsol+U single point with band energies, 2 runs (16 atoms, 256 k-points, spin-polarised): 13 s (bands at 78 k-points) and 15 s (bands at 43 k-points) on 16 vCPUs (AMD EPYC).", "PBEsol+U DFPT permittivity and Born charges with their ground state (16 atoms, 50 k-points, further k-points of its own for the field's response, spin-polarised): 23 s on 16 vCPUs (AMD EPYC).", "phono3py and FourPhonon, phonon Boltzmann transport with three-phonon scattering and randomly sampled four-phonon processes, after a fit of force constants to given forces (8 atoms, 1,089 three-phonon q-points): 3.1 min on 16 vCPUs (AMD EPYC).", "Together these used 19 vCPU-hours."]}}